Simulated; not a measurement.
{"formula": "Cs2Na3InO4", "space_group": "P2_1/c", "property": "relaxed structure and formation energy", "method": {"name": "r²SCAN", "program": "dft", "known_error": "On oxides and halides in our tests, it missed measured formation enthalpies by 0.07 eV per atom and volumes by 1% on average. Its competing phases and elements may have used any of our builds. Put on one zero, their energies agreed within 0.13 meV per atom in nine of ten, but about one magnetic run in fifty ended in another state."}, "notes": ["A learned potential took the relaxation's first steps, and DFT finished it. No distortion of lower symmetry was looked for, except any that an order of spins or orbitals brings, so the crystal may be unstable against one.", "The hull is built from a list of measured and predicted phases of these elements, in the same method. Most of those were relaxed by a learned potential and then loosely by DFT, which in a few left the potential's cell as it was.", "A label such as Cs1 counts that element's sites, in the structure's order.", "The formation energy is relative to bcc Cs, bcc Na, tetragonal In and O₂ molecules.", "Our list of phases has no other structure of this formula, so none was compared.", "The gap in r²SCAN is typically 20 to 30% too narrow, by our tests."], "values": {"formation_energy_eV_per_atom": -1.534, "energy_above_hull_meV_per_atom": 0, "cohesive_energy_eV_per_atom": 3.37, "band_gap_eV": 2.82, "gap_is_direct": true, "least_direct_gap_eV": 2.82, "density_g_per_cm3": 4.55, "volume_Å3_per_atom": 18.74, "magnetic_order": "none", "dimensions_of_bonding": 3, "is_polar": false, "nearest_neighbours_Å": {"In–O": 2.07, "Na–O": 2.27, "Cs–O": 2.97}, "neighbours": {"Cs1": "7 O at 2.97 to 3.56 Å and 6 Na at 3.33 to 3.70 Å [1 more O at 3.86 Å]", "Cs2": "6 O at 3.13 to 3.54 Å and 4 Na at 3.16 to 3.59 Å [1 more O at 3.73 Å]", "Na1 and Na2": "4 O at 2.27 to 2.40 Å [NaO₄, with angles of 88 to 133°]", "Na3": "4 O (2 at 2.30, 1 at 2.32 and 1 at 2.52 Å) [NaO₄, with angles of 86 to 123°]", "In": "4 O (1 at 2.07, 2 at 2.08 and 1 at 2.11 Å) [InO₄ tetrahedron, angles 104 to 115°]", "O1": "1 In at 2.11 Å, 4 Na at 2.29 to 2.36 Å and 2 Cs at 3.14 and 3.43 Å", "O2 and O3": "1 In at 2.07 to 2.08 Å, 3 Na at 2.27 to 2.52 Å and 3 Cs at 2.97 to 3.46 Å", "O4": "1 In at 2.08 Å, 2 Na at 2.30 and 2.40 Å and 5 Cs at 3.13 to 3.56 Å"}, "shortest_distances_of_other_pairs_Å": {"Na–Na": 2.87, "Na–In": 2.94, "Cs–In": 3.64, "Cs–Cs": 3.76}, "lowest_mixture_of_other_formulas": [{"formula": "Na5InO4", "space_group": "Pbca", "share_of_atoms": 0.5, "formation_energy_eV_per_atom": -1.567, "structure_is_from": "the Materials Project"}, {"formula": "Cs8In2O7", "space_group": "P2_1/c", "share_of_atoms": 0.425, "formation_energy_eV_per_atom": -1.467, "structure_is_from": "the Materials Project"}, {"formula": "Na2O", "space_group": "Fm-3m", "share_of_atoms": 0.075, "formation_energy_eV_per_atom": -1.356, "structure_is_from": "the Materials Project"}], "energy_above_that_mixture_meV_per_atom": -25}, "structure": {"cell": {"a": 6.347, "b": 10.177, "c": 12.49, "beta": 111.71}, "sites": [["Cs", "4e", 0.2171, 0.2285, 0.1085], ["Cs", "4e", 0.2226, 0.0025, 0.8642], ["Na", "4e", 0.111, 0.7451, 0.2006], ["Na", "4e", 0.1369, 0.0105, 0.4314], ["Na", "4e", 0.409, 0.5283, 0.7944], ["In", "4e", 0.3982, 0.7158, 0.0641], ["O", "4e", 0.2383, 0.5653, 0.1223], ["O", "4e", 0.2586, 0.1798, 0.3502], ["O", "4e", 0.2791, 0.6896, 0.8865], ["O", "4e", 0.287, 0.6075, 0.6085]], "relaxed_in": "r²SCAN", "before_relaxation": {"source": "a calculated one from the Materials Project", "space_group": "P2_1/c", "cell": {"a": 6.446, "b": 10.36, "c": 12.626, "beta": 111.12}, "sites": [["Cs", "4e", 0.216, 0.2266, 0.1083], ["Cs", "4e", 0.2261, 0.0023, 0.8653], ["Na", "4e", 0.1099, 0.745, 0.2013], ["Na", "4e", 0.1385, 0.0114, 0.4319], ["Na", "4e", 0.4121, 0.5295, 0.7953], ["In", "4e", 0.3972, 0.7159, 0.0641], ["O", "4e", 0.2382, 0.5653, 0.1231], ["O", "4e", 0.2612, 0.1819, 0.3507], ["O", "4e", 0.2787, 0.6901, 0.8868], ["O", "4e", 0.2864, 0.6073, 0.6083]]}}, "notes_on_the_results": {"notes": ["Through their 4 O, Na1 and Na3 each share edges with 2 Na and 1 In, and corners with 4 Na (Na–O–Na 100 to 140°) and 2 In. Through its 4 O, Na2 shares edges with 3 Na and 1 In, and corners with 4 Na (Na–O–Na 100 to 140°) and 2 In. Through its 4 O, In shares edges with 3 Na, and corners with 6 Na. That count leaves out Cs.", "The relaxed crystal is itself among the listed phases, one from the Materials Project, and the Materials Project or the COD lists a sample in its space group.", "No moments survive from a start with parallel spins.", "The band gap is direct, at Γ."]}, "run_times": {"relaxation_and_ground_state": ["The learned potential PET-MAD, first guess at the structure, which DFT may not use (40 atoms): 16 s on 4 vCPUs (AMD EPYC).", "r²SCAN single point, 2 runs (40 atoms): 20 s (16 k-points, spin-polarised) and 23 s (60 k-points) on 16 vCPUs (AMD EPYC).", "r²SCAN relaxation (40 atoms, 16 k-points, 5 steps): 20 s on 16 vCPUs (AMD EPYC).", "r²SCAN single point with band energies, 2 runs (40 atoms, 16 k-points): 22 s (bands at 27 k-points) and 30 s (bands at 50 k-points) on 16 vCPUs (AMD EPYC).", "Together these used 32 vCPU-minutes."]}}